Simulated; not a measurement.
{"formula": "Ti5Ge3", "space_group": "P6_3/mcm", "property": "relaxed structure and ground state", "method": {"name": "OFR2", "program": "VASP 6.6.1", "in_general": "The crystal is relaxed with density functional theory in VASP, a plane-wave PAW code, using OFR2, a meta-GGA functional that takes the density's Laplacian in place of the orbitals' kinetic energy, with spin. DFT starts from a learned potential's guess (PET-MAD or PET-OMat) where that lies near the starting structure, and from the starting structure too where the guess goes far. A few collinear magnetic orders are tried wherever a moment survives, and the relaxation keeps the starting symmetry unless such an order lowers it. All this is at 0 K, for perfectly ordered crystals, without zero-point energy, spin–orbit coupling, a Hubbard U or long-range dispersion forces. VASP gives the energies, forces and stresses, and our own optimiser moves the atoms and the cell, with the stress corrected for the finite cutoff. In our tests 14 of 17 magnets with up to four atoms gave a result, for 4 to 38 core-hours each, and most larger ones hadn't after three hours on 16 CPUs. Its stress missed its energy's slope by enough to move the volumes of elemental H, Mn and Fe by 4 to 5%, and its forces on Zr were noisy by up to 0.08 eV/Å. Two elements that it doesn't take here converged in it to energies that seem too low by over 0.1 eV per atom, and a compound could do the same.", "caveats": ["In our tests this functional took one or more elements, which it isn't run on, to energies that seem too low by over 0.1 eV per atom. A compound could do the same."]}, "structure": {"cell": {"a": 7.51, "c": 5.165}, "sites": [["Ti", "4d", "1/3", "2/3", 0], ["Ti", "6g", 0.2508, 0, 0.25], ["Ge", "6g", 0.6106, 0, 0.25]], "relaxed_in": "OFR2", "starting_structure": "a measured one from the Crystallography Open Database", "before_relaxation": {"space_group": "P6_3/mcm", "cell": {"a": 7.537, "c": 5.223}, "sites": [["Ti", "4d", "1/3", "2/3", 0], ["Ti", "6g", 0.23, 0, 0.25], ["Ge", "6g", 0.6, 0, 0.25]]}}, "values": {"volume_Å3_per_atom": 15.77, "density_g_per_cm3": 6.02, "formation_energy_eV_per_atom": -0.733, "band_gap_eV": 0.0, "magnetic_order": "none"}, "measured": ["Measured at an unlisted temperature: a = 7.537 Å and c = 5.223 Å (Journal of Metals 3, 772, 1951; COD 1539020). The relaxed volume is 1.8% smaller. In the measured cell, the relaxed fractional coordinates put every atom within 0.16 Å of its measured place."], "notes_on_the_results": {"notes": ["Relaxed Ti₅Ge₃: space group P6_3/mcm, 16 atoms in the primitive cell, 15.77 Å³ per atom, 6.02 g/cm³", "Neighbours: Ti1 has 8 Ti (2 at 2.58 and 6 at 3.14 Å) and 6 Ge at 2.66 Å. Ti2 has 5 Ge (2 at 2.57, 1 at 2.70 and 2 at 2.78 Å) and 10 Ti (4 at 3.14, 4 at 3.20 and 2 at 3.26 Å). Ge has 9 Ti at 2.57 to 2.78 Å and 2 Ge at 3.07 Å.", "Formation energy: −0.733 eV per atom, from hcp Ti (space group P6_3/mmc) and Ge (space group Fd-3m).", "Magnetism: no moments. No lower state came from starting with parallel spins.", "Band gap (OFR2): none, so it is a metal. The density of states at the Fermi level, averaged over about 0.1 eV, is 0.57 per eV per atom."]}, "run_times": {"this_calculation": ["VASP, OFR2 single point, 2 runs (16 atoms, light settings): 8.2 min (150 k-points) and 15 min (36 k-points, spin-polarised) on 4 vCPUs (AMD EPYC).", "VASP, OFR2 single point, 2 runs (16 atoms): 7.3 min (216 k-points) and 9.2 min (150 k-points, spin-polarised, light settings) on 16 vCPUs (AMD EPYC).", "The learned potential PET-OMat, finite-difference Hessian to precondition DFT's relaxation, 2 runs (16 atoms): 10 to 18 s each on 4 vCPUs (AMD EPYC).", "VASP, OFR2 relaxation, 2 runs (16 atoms): 11 min (96 k-points, 4 steps) and 12 min (216 k-points, 3 steps) on 16 vCPUs (AMD EPYC).", "VASP, OFR2 single point with band energies (16 atoms, 216 k-points, bands at 68 k-points): 9.3 min on 16 vCPUs (AMD EPYC).", "Together these used 15 vCPU-hours."]}}